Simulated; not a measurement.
{"molecule": "LaCl2(OMe)", "what": "How dichloro(methoxo)lanthanum ionises, takes up an electron and breaks into ions, in the gas", "formula": "CH3Cl2LaO", "ligands": {"OMe": "methoxo"}, "about": "Each species is calculated as one molecule in vacuum, in its lowest form found. Molecules are chosen to fill series, and some have never been made.", "series": ["The ions of MCl2(OMe), in the gas", "The ions of LaCl2X, in the gas", "The ions of LaCl₃₋ₙ(OMe)ₙ, in the gas", "Ions by the loss of Cl from MCl2(OMe), in the gas", "Ions by the loss of Cl from LaCl2X, in the gas", "Ions by the loss of OMe from MCl2(OMe), in the gas", "Ions by the loss of X from LaCl2X, in the gas"], "method": {"program": "PySCF 2.15.1, with density fitting. Our own code converges most of its orbitals, by direct minimisation, moves the atoms, and does some of its sums in a faster order.", "structures": "Relaxed in ωB97X-D3(BJ) and def2-TZVP (def2-SVP on C and H past 12 atoms), with core potentials beyond Kr, and with diffuse s and p functions for an anion. Differences of its forces gave the harmonic vibrations. Hirshfeld's charges and spins rest on spherical, spin-restricted Hartree–Fock atoms in their ground configurations, with fractional fillings.", "search": "A neutral's shapes, conformers and spins were searched with the learned potential OrbMol-v2, and then with DFT. Each ion was relaxed in its likely spins, first in def2-SVP, from the neutral's structure, from forms that the potential proposed and, with up to 8 atoms, from stretched and bent ones. It's the lowest form that any start reached, even if its bonds changed. Other isomers weren't searched for, and may lie lower.", "energies": "Differences of single points on those structures, with all electrons and scalar relativity (X2C), in x2c-TZVPPall with diffuse s, p and d functions (on H, x2c-TZVPall with a diffuse s). Each electronic state is the lowest found in ωB97X-D3(BJ), and the other methods start from it. Open shells are unrestricted, and so is a singlet where that was found to lower it. The main method is ωB97M-V, whose VV10 term is added after convergence, and B2GP-PLYP is a double hybrid. Each species has the spin that is lowest in ωB97M-V, unless all three other functionals put another lower. PBE0, and r²SCAN more so, tend to spread a hole or an extra electron too widely, which makes such ions too stable. An anion counts only if it holds its electron, in ωB97M-V and at its own structure, since the energy of one that doesn't depends on the basis.", "CCSD(T)": "On BHandHLYP's determinant of the same state, in x2c-QZVPPall with diffuse s to f functions (on H, x2c-TZVPPall with diffuse s and p). The empty orbitals are cut to the natural ones with fillings over about 10⁻⁴, and MP2 adds the rest. The valence is correlated, with the outer core of groups 1 to 12 and the filled d shell of groups 13 and 14. It isn't extrapolated to a complete basis.", "shared_terms": "Every method's value includes the same spin–orbit shift, from two-component X2C with Boettger's screening, in a split-valence basis, with 30% exact and 70% non-collinear Slater exchange, whose spin part is scaled where a transition metal's spin would otherwise change. In tests that scaling itself lowered a state by up to 0.14 eV (2% of an ionisation energy), and which states had it isn't recorded. The shift can also miss much of a degenerate level's lowering, which matters most in small radicals of heavy metals. Adiabatic values and thresholds are for 0 K, with the same unscaled zero-point energies. Vertical ones have none. An affinity is positive where the anion lies below the neutral.", "neutrals_whose_search_was_refined_in_PBE0-D3(BJ)_in_dft": ["LaCl2(OMe)", "LaCl2", "OCH3"]}, "checks_against_measurements": ["On 24 measured vertical ionisation energies of transition metals' compounds (d⁰ and d¹⁰ halides and oxides, metallocenes and two carbonyls), ωB97M-V is off by a mean of 0.22 eV (2.3%), which passes the limit of 5% that was set beforehand, as do its trends. It had no case like this one, so this counts as unchecked.", "On 23 measured adiabatic ionisation energies of transition metals' compounds (small oxides, carbonyls, Cp compounds and three monofluorides), ωB97M-V is off by a mean of 0.22 eV (2.9%), which passes the limit of 5% that was set beforehand, as do its trends. It had no case like this one, so this counts as unchecked.", "On 36 measured adiabatic electron affinities of transition metals' compounds (mostly oxides and carbonyls, with only two halides), ωB97M-V is off by a mean of 0.20 eV (9.8%), which passes the limit of 12% that was set beforehand, as do its trends. It had no case like this one, so this counts as unchecked.", "On 14 measured vertical detachment energies (two thirds of them of metal halides' closed-shell anions), ωB97M-V is off by a mean of 0.13 eV (2.7%), but that is too few to judge. It gave no value for 1 more. Its mean signed error is -2.0%, and its largest is 0.22 eV. Its differences between related molecules are 17% off, and 5 of the 5 that are clearly not zero have the right sign. The other methods' mean errors are PBE0-D3(BJ) 11.1% on 14, r²SCAN-D4 15.0% on 14, B2GP-PLYP-D3(BJ) 5.4% on 14, CCSD(T) 1.2% on 14.", "On 16 measured thresholds of dissociative ionisation (of halomethanes, three hydrides and three carbonyls), ωB97M-V is off by a mean of 0.25 eV (2.1%), which passes the limit of 3% that was set beforehand, as do its trends. It had no case like this one, so this counts as unchecked.", "Vertical affinities and the other thresholds have no check of their own."], "check_of_the_search": "120 of these molecules, of up to 25 atoms, were drawn at random and calculated again from other starts, with twice the search. Of 63 main-group ones, 59 kept their ionisation energies and adiabatic affinity within 0.05 eV (about 0.5% of an ionisation energy), and in 1 a value changed by over 0.2 eV or only one search found the ion. Of 57 with a transition metal, 54 kept their ionisation energies and adiabatic affinity within 0.05 eV (about 0.5% of an ionisation energy), and in none a value changed by over 0.2 eV or only one search found the ion.", "check_in_a_second_code": "Psi4 1.11 repeated ωB97M-V's single points for 56 small molecules drawn at random, from its own first guess and with no search for the electronic state. Of 99 adiabatic ionisation energies and affinities, 88 agree within 0.02 eV (about 0.2% of an ionisation energy, or 1% of an affinity), and 9 differ by over 0.1 eV. In 8 of those Psi4's total energies are the higher, as they would be if it stopped in a higher state. The median difference is 0.3 meV. ", "ionisation": {"vertical_ionisation_energy": {"eV": {"ωB97M-V": 10.24, "PBE0-D3(BJ)": 9.8, "r²SCAN-D4": 9.46, "B2GP-PLYP-D3(BJ)": 10.33, "CCSD(T)": 10.39}, "agreement": "They agree on its sign, and span 0.93 eV (9% of ωB97M-V's).", "of_which_eV": {"spin–orbit": 0.0}}, "adiabatic_ionisation_energy": {"eV": {"ωB97M-V": 9.39, "PBE0-D3(BJ)": 9.24, "r²SCAN-D4": 9.14, "B2GP-PLYP-D3(BJ)": 9.47, "CCSD(T)": 9.55}, "agreement": "They agree on its sign, and span 0.41 eV (4% of ωB97M-V's).", "of_which_eV": {"zero-point": -0.08, "spin–orbit": 0.02}}, "the_ion's_relaxation_from_the_neutral's_structure_in_ωB97M-V_eV": -0.79, "the_orbital_that_is_emptied_in_ωB97M-V": {"percent_on": {"O 2p": 64, "Cl 3p": 14, "H 1s": 12, "C 2p": 5}, "rms_radius_Å": 2.0, "without_that_electron_it_is_a": "doublet"}}, "attachment": {"vertical_electron_affinity": {"eV": {"ωB97M-V": 0.83, "PBE0-D3(BJ)": 0.99, "r²SCAN-D4": 1.0, "B2GP-PLYP-D3(BJ)": 0.95, "CCSD(T)": 0.98}, "agreement": "They agree on its sign, and span 0.17 eV (20% of ωB97M-V's).", "of_which_eV": {"spin–orbit": 0.0}}, "adiabatic_electron_affinity": {"eV": {"ωB97M-V": 0.92, "PBE0-D3(BJ)": 1.05, "r²SCAN-D4": 1.06, "B2GP-PLYP-D3(BJ)": 1.03, "CCSD(T)": 1.07}, "agreement": "They agree on its sign, and span 0.15 eV (16% of ωB97M-V's).", "of_which_eV": {"zero-point": 0.03, "spin–orbit": 0.0}}, "anion's_vertical_detachment_energy": {"eV": {"ωB97M-V": 1.06, "PBE0-D3(BJ)": 1.2, "r²SCAN-D4": 1.18, "B2GP-PLYP-D3(BJ)": 1.16, "CCSD(T)": 1.2}, "agreement": "They agree on its sign, and span 0.14 eV (13% of ωB97M-V's).", "of_which_eV": {"spin–orbit": 0.0}}, "the_ion's_relaxation_from_the_neutral's_structure_in_ωB97M-V_eV": -0.07, "the_extra_electron's_orbital_in_the_relaxed_anion_in_ωB97M-V": {"percent_on": {"La 6s": 46, "La 5d": 33, "beyond the free atoms' filled and partly filled shells": 19}, "rms_radius_Å": 2.6, "without_that_electron_it_is_a": "singlet"}}, "breaking": {"a_threshold_is": "The least energy that an electron has to bring, for two parts at rest in their lowest forms. An ion can appear later than that, since no barrier or rate of breaking is calculated, and attachment happens only at the molecule's resonances, which aren't calculated either. A negative threshold means that the step gives out energy. To break a bond into neutrals or an ion pair, an electron usually has to excite the molecule first, which can take several eV more than the energy given. Only the breaks that are listed were calculated, and another, such as one within a ligand or the loss of H2 or HX, may need less.", "breaks": [{"parts": [{"species": "LaCl(OMe)", "name": "chloro(methoxo)lanthanum", "spins": {"LaCl(OMe)": "doublet", "LaCl(OMe)⁺": "singlet", "LaCl(OMe)⁻": "singlet"}, "in_ωB97M-V_eV": {"adiabatic ionisation energy": 5.23, "adiabatic electron affinity": 0.93}}, {"species": "Cl", "name": "chlorine atom", "spins": {"Cl": "doublet", "Cl⁺": "triplet", "Cl⁻": "singlet"}, "in_ωB97M-V_eV": {"adiabatic ionisation energy": 12.99, "adiabatic electron affinity": 3.59}}], "thresholds": [{"bond dissociation energy at 0 K": "LaCl2(OMe) → LaCl(OMe) + Cl", "eV": {"ωB97M-V": 5.41, "PBE0-D3(BJ)": 5.23, "r²SCAN-D4": 5.27, "B2GP-PLYP-D3(BJ)": 5.26, "CCSD(T)": 5.27}, "agreement": "They agree on its sign, and span 0.18 eV (3% of ωB97M-V's).", "of_which_eV": {"zero-point": -0.03, "spin–orbit": -0.01}}, {"dissociative ionisation": "e⁻ + LaCl2(OMe) → LaCl(OMe)⁺ + Cl + 2 e⁻", "eV": {"ωB97M-V": 10.64, "PBE0-D3(BJ)": 10.56, "r²SCAN-D4": 10.57, "B2GP-PLYP-D3(BJ)": 10.59, "CCSD(T)": 10.57}, "agreement": "They agree on its sign, and span 0.08 eV (1% of ωB97M-V's).", "of_which_eV": {"zero-point": -0.01, "spin–orbit": -0.03}, "dissociation_energy_of_LaCl2(OMe)⁺_into_these_in_ωB97M-V_eV": 1.25}, {"dissociative ionisation": "e⁻ + LaCl2(OMe) → LaCl(OMe) + Cl⁺ + 2 e⁻", "eV": {"ωB97M-V": 18.39, "PBE0-D3(BJ)": 18.2, "r²SCAN-D4": 18.3, "B2GP-PLYP-D3(BJ)": 18.15, "CCSD(T)": 18.17}, "agreement": "They agree on its sign, and span 0.24 eV (1% of ωB97M-V's).", "of_which_eV": {"zero-point": -0.03, "spin–orbit": 0.01}, "dissociation_energy_of_LaCl2(OMe)⁺_into_these_in_ωB97M-V_eV": 9.0}, {"dissociative attachment": "e⁻ + LaCl2(OMe) → LaCl(OMe)⁻ + Cl", "eV": {"ωB97M-V": 4.47, "PBE0-D3(BJ)": 4.41, "r²SCAN-D4": 4.58, "B2GP-PLYP-D3(BJ)": 4.34, "CCSD(T)": 4.16}, "agreement": "They agree on its sign, and span 0.42 eV (9% of ωB97M-V's).", "of_which_eV": {"zero-point": -0.05, "spin–orbit": -0.03}, "dissociation_energy_of_LaCl2(OMe)⁻_into_these_in_ωB97M-V_eV": 5.39}, {"dissociative attachment": "e⁻ + LaCl2(OMe) → LaCl(OMe) + Cl⁻", "eV": {"ωB97M-V": 1.82, "PBE0-D3(BJ)": 1.71, "r²SCAN-D4": 1.7, "B2GP-PLYP-D3(BJ)": 1.75, "CCSD(T)": 1.75}, "agreement": "They agree on its sign, and span 0.12 eV (7% of ωB97M-V's).", "of_which_eV": {"zero-point": -0.03, "spin–orbit": 0.03}, "dissociation_energy_of_LaCl2(OMe)⁻_into_these_in_ωB97M-V_eV": 2.74}, {"ion pair": "e⁻ + LaCl2(OMe) → LaCl(OMe)⁺ + Cl⁻ + e⁻", "eV": {"ωB97M-V": 7.05, "PBE0-D3(BJ)": 7.04, "r²SCAN-D4": 7.0, "B2GP-PLYP-D3(BJ)": 7.08, "CCSD(T)": 7.05}, "agreement": "They agree on its sign, and span 0.08 eV (1% of ωB97M-V's).", "of_which_eV": {"zero-point": -0.01, "spin–orbit": 0.01}}]}, {"parts": [{"species": "LaCl2", "name": "lanthanum dichloride", "spins": {"LaCl2": "doublet", "LaCl2⁺": "singlet", "LaCl2⁻": "singlet"}, "in_ωB97M-V_eV": {"adiabatic ionisation energy": 5.86, "adiabatic electron affinity": 1.28}}, {"species": "OCH3", "name": "methoxy radical", "spins": {"OCH3": "doublet", "OCH3⁺": "singlet", "OCH3⁻": "singlet"}, "in_ωB97M-V_eV": {"adiabatic ionisation energy, to OCH3⁺ (rearranged)": 7.17, "adiabatic electron affinity": 1.46}, "notes": ["OCH3⁺ has 1 stretched or broken C–H bond (1.89 Å) and 1 new O–H contact at a bonding distance (0.98 Å).", "In the search's def2-SVP, the lowest form with the neutral's bonds is a triplet 3.5 eV higher, which may not be a minimum."]}], "thresholds": [{"bond dissociation energy at 0 K": "LaCl2(OMe) → LaCl2 + OCH3", "eV": {"ωB97M-V": 5.03, "PBE0-D3(BJ)": 4.77, "r²SCAN-D4": 4.74, "B2GP-PLYP-D3(BJ)": 4.95, "CCSD(T)": 5.08}, "agreement": "They agree on its sign, and span 0.34 eV (7% of ωB97M-V's).", "of_which_eV": {"zero-point": -0.12, "spin–orbit": 0.01}}, {"dissociative ionisation": "e⁻ + LaCl2(OMe) → LaCl2⁺ + OCH3 + 2 e⁻", "eV": {"ωB97M-V": 10.89, "PBE0-D3(BJ)": 10.71, "r²SCAN-D4": 10.67, "B2GP-PLYP-D3(BJ)": 10.91, "CCSD(T)": 11.01}, "agreement": "They agree on its sign, and span 0.34 eV (3% of ωB97M-V's).", "of_which_eV": {"zero-point": -0.11, "spin–orbit": 0.01}, "dissociation_energy_of_LaCl2(OMe)⁺_into_these_in_ωB97M-V_eV": 1.5}, {"dissociative ionisation": "e⁻ + LaCl2(OMe) → LaCl2 + OCH3⁺ (rearranged) + 2 e⁻", "eV": {"ωB97M-V": 12.21, "PBE0-D3(BJ)": 12.14, "r²SCAN-D4": 12.18, "B2GP-PLYP-D3(BJ)": 12.13, "CCSD(T)": 12.22}, "agreement": "They agree on its sign, and span 0.09 eV (1% of ωB97M-V's).", "of_which_eV": {"zero-point": -0.01, "spin–orbit": 0.01}, "dissociation_energy_of_LaCl2(OMe)⁺_into_these_in_ωB97M-V_eV": 2.82}, {"dissociative attachment": "e⁻ + LaCl2(OMe) → LaCl2⁻ + OCH3", "eV": {"ωB97M-V": 3.75, "PBE0-D3(BJ)": 3.65, "r²SCAN-D4": 3.55, "B2GP-PLYP-D3(BJ)": 3.69, "CCSD(T)": 3.62}, "agreement": "They agree on its sign, and span 0.20 eV (5% of ωB97M-V's).", "of_which_eV": {"zero-point": -0.13, "spin–orbit": 0.0}, "dissociation_energy_of_LaCl2(OMe)⁻_into_these_in_ωB97M-V_eV": 4.67}, {"dissociative attachment": "e⁻ + LaCl2(OMe) → LaCl2 + OCH3⁻", "eV": {"ωB97M-V": 3.57, "PBE0-D3(BJ)": 3.4, "r²SCAN-D4": 3.35, "B2GP-PLYP-D3(BJ)": 3.45, "CCSD(T)": 3.54}, "agreement": "They agree on its sign, and span 0.22 eV (6% of ωB97M-V's).", "of_which_eV": {"zero-point": -0.15, "spin–orbit": 0.01}, "dissociation_energy_of_LaCl2(OMe)⁻_into_these_in_ωB97M-V_eV": 4.49}, {"ion pair": "e⁻ + LaCl2(OMe) → LaCl2⁺ + OCH3⁻ + e⁻", "eV": {"ωB97M-V": 9.43, "PBE0-D3(BJ)": 9.33, "r²SCAN-D4": 9.28, "B2GP-PLYP-D3(BJ)": 9.41, "CCSD(T)": 9.47}, "agreement": "They agree on its sign, and span 0.19 eV (2% of ωB97M-V's).", "of_which_eV": {"zero-point": -0.14, "spin–orbit": 0.01}}]}], "notes": ["In ωB97M-V the lowest dissociative ionisation here is e⁻ + LaCl2(OMe) → LaCl(OMe)⁺ + Cl + 2 e⁻, at 10.64 eV. It's the lowest in the other methods too.", "In ωB97M-V the lowest dissociative attachment here is e⁻ + LaCl2(OMe) → LaCl(OMe) + Cl⁻, at 1.82 eV. It's the lowest in the other methods too."]}, "structures": [{"species": "LaCl2(OMe)", "spin": "singlet", "in_ωB97X-D3(BJ)": {"parts": [{"part": "La", "count": 1, "Hirshfeld_charge_e": 1.02}, {"part": "Cl", "count": 2, "distances_Å": {"La–Cl": 2.622}, "Hirshfeld_charge_e": -0.36}, {"part": "OMe", "count": 1, "distances_Å": {"La–O": 2.133}, "Hirshfeld_charge_e": -0.3}], "angles_degrees": {"Cl–La–Cl": [121], "Cl–La–O": [115, 116]}, "zero_point_energy_eV": 1.169, "harmonic_wavenumbers_cm⁻¹": "31 57 70 77 140 150 316 335 435 1177 1184 1185 1486 1505 1507 3022 3089 3090", "atoms_Å": "La 0.000 0.000 0.000; Cl -1.308 -1.886 1.268; Cl -0.753 2.509 0.171; C 3.471 -0.588 -0.283; O 2.089 -0.350 -0.253; H 3.999 0.110 0.377; H 3.862 -0.458 -1.298; H 3.697 -1.609 0.045"}}, {"species": "LaCl2(OMe)⁺", "spin": "doublet", "⟨S²⟩_in_ωB97M-V": 0.75, "starts_relaxed": {"by the learned potential": 22, "by DFT": 8}, "in_ωB97X-D3(BJ)": {"parts": [{"part": "La", "count": 1, "Hirshfeld_charge_e": 1.17, "Hirshfeld_spin": 0.01}, {"part": "Cl", "count": 2, "distances_Å": {"La–Cl": 2.519}, "Hirshfeld_charge_e": -0.23, "Hirshfeld_spin": 0.01}, {"part": "OMe", "count": 1, "distances_Å": {"La–O": 2.468}, "Hirshfeld_charge_e": 0.29, "Hirshfeld_spin": 0.97}], "angles_degrees": {"Cl–La–Cl": [110], "Cl–La–O": [89, 91]}, "zero_point_energy_eV": 1.086, "harmonic_wavenumbers_cm⁻¹": "32 48 72 88 115 128 270 376 378 788 966 1104 1311 1331 1508 2837 3044 3127", "atoms_Å": "La 0.000 0.000 0.000; Cl 0.332 -1.445 2.037; Cl 0.081 2.436 0.639; C 3.551 0.414 0.287; O 2.439 -0.021 -0.372; H 3.360 1.321 0.874; H 4.425 0.459 -0.369; H 3.747 -0.390 1.040"}}, {"species": "LaCl2(OMe)⁻", "spin": "doublet", "⟨S²⟩_in_ωB97M-V": 0.75, "starts_relaxed": {"by the learned potential": 22, "by DFT": 7}, "in_ωB97X-D3(BJ)": {"parts": [{"part": "La", "count": 1, "Hirshfeld_charge_e": 0.27, "Hirshfeld_spin": 0.95}, {"part": "Cl", "count": 2, "distances_Å": {"La–Cl": 2.693}, "Hirshfeld_charge_e": -0.43, "Hirshfeld_spin": 0.01}, {"part": "OMe", "count": 1, "distances_Å": {"La–O": 2.182}, "Hirshfeld_charge_e": -0.4, "Hirshfeld_spin": 0.02}], "angles_degrees": {"Cl–La–Cl": [114], "Cl–La–O": [111]}, "zero_point_energy_eV": 1.143, "harmonic_wavenumbers_cm⁻¹": "18 46 58 66 130 138 273 281 386 1185 1186 1196 1480 1501 1503 2967 3010 3015", "atoms_Å": "La 0.000 0.000 0.000; Cl -1.253 -0.814 2.240; Cl -0.685 2.474 -0.810; C 3.531 -0.196 0.439; O 2.165 -0.166 0.215; H 3.766 -0.496 1.472; H 3.992 0.791 0.271; H 4.034 -0.910 -0.232"}}], "run_times": ["ωB97X-D3(BJ) relaxations of a neutral species, with its vibrations, and its single points in four functionals and with spin–orbit coupling, and its ions at that structure, its Hartree–Fock orbitals and its dipole in small fields, in PySCF (8 atoms): 449 s on 8 vCPUs (AMD EPYC).", "CCSD(T) in a quadruple-zeta basis, in PySCF, 6 runs (8 atoms): 305 to 1,997 s each on 16 vCPUs (AMD EPYC, Intel Xeon).", "search over the ions' shapes, conformers and spins, with the learned potential OrbMol-v2, 4 runs (3 to 8 atoms): 16 to 34 s each on 4 vCPUs (AMD EPYC).", "ωB97X-D3(BJ) relaxations of a cation, with its vibrations, and its single points in four functionals and with spin–orbit coupling, in PySCF (8 atoms): 901 s on 8 vCPUs (AMD EPYC).", "ωB97X-D3(BJ) relaxations of an anion, with its vibrations, and its single points in four functionals and with spin–orbit coupling, in PySCF (8 atoms): 957 s on 8 vCPUs (AMD EPYC).", "search over shapes, conformers and spins, with the learned potential OrbMol-v2 (7 atoms): 17 s on 4 vCPUs (AMD EPYC).", "ωB97X-D3(BJ) relaxations of a neutral species, with its vibrations, and its single points in four functionals and with spin–orbit coupling, and its ions at that structure, its Hartree–Fock orbitals and its dipole in small fields, in PySCF, 4 runs (1 to 7 atoms): 20 to 875 s each on 4 vCPUs (AMD EPYC).", "CCSD(T) in a quadruple-zeta basis, in PySCF, 9 runs (3 to 7 atoms): 60 to 736 s each on 8 vCPUs (AMD EPYC).", "ωB97X-D3(BJ) relaxations of a cation, with its vibrations, and its single points in four functionals and with spin–orbit coupling, in PySCF, 4 runs (1 to 7 atoms): 14 to 416 s each on 4 vCPUs (AMD EPYC).", "ωB97X-D3(BJ) relaxations of an anion, with its vibrations, and its single points in four functionals and with spin–orbit coupling, in PySCF, 4 runs (1 to 7 atoms): 13 to 1,218 s each on 4 vCPUs (AMD EPYC).", "CCSD(T) in a quadruple-zeta basis, in PySCF, 6 runs (1 to 5 atoms): 6 to 30 s each on 4 vCPUs (AMD EPYC)."]}